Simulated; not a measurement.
{"defect": "interstitial Zn", "place": "1.9 Å into the amorphous InGaZn₄O₇ from interface 1, amorphous InGaZn₄O₇ under amorphous Al₂O₃", "stack": "amorphous Al₂O₃ on amorphous InGaZn₄O₇", "series": ["interstitial Zn in a stack of amorphous Al₂O₃ on amorphous InGaZn₄O₇, by its depth at interface 1, amorphous InGaZn₄O₇ under amorphous Al₂O₃"], "model": "The clean cell has 273 atoms and is 11.0 × 11.0 Å in the plane. It repeats 14 Å of amorphous InGaZn₄O₇ and 11 Å of amorphous Al₂O₃, with no vacuum. The periodic stack has 14 Å of amorphous InGaZn₄O₇ and 11 Å of amorphous Al₂O₃, with two abrupt interfaces and no hydrogen. Both glasses were melted and quenched together, with walls to keep their cations from mixing, on the learned potential NEP89, and then annealed on the learned potential PET-MAD, while a restraint kept the layers from polarising along the normal. This one was chosen from 10 that r²SCAN relaxed, by their energies, gaps, built-in fields and odd coordinations. r²SCAN aged it by keeping whichever of 490 local disturbances lowered it, and relaxed its atoms and its period at a fixed area. The disorder of so small a cell leaves a built-in field of about 0.6 V/nm in the amorphous Al₂O₃, in r²SCAN. It is one model of many possible local structures.", "method": "Plane-wave PAW DFT in our DFT code, with waves that fade out about a cutoff of 510 eV and end at 561, the one k-point (¼, ¼, ¼) and 0.01 eV of Gaussian smearing. The meta-GGA r²SCAN and the screened hybrid HSE06 each relaxed all the atoms, at a fixed lattice. The learned potential PET-MAD, which knows no charge, relaxed 84 starts near this site and proposed 30 forms. Rough neutral single points, and then the relaxed states' orbitals, suggested which charges could be stable with the Fermi level between about -0.1 and 4.1 eV on HSE06's scale below. No charge past ±4 was tried, nor past ±2 in a cell that differs from the clean one only by an O atom or an added H. r²SCAN relaxed the likeliest forms, and some that were built by rule, with the charge +2, +1 or 0. In each charge that it held, it also relaxed any new form among the lowest two that another learned potential found from those forms and 32 or more distortions. That search had two rounds, whose starts and forms are counted together, repeats included. The second had more and other distortions, and handed up to twice as many forms to r²SCAN. HSE06 relaxed the lowest of them and further starts, with the charge +2 or +1. Each charge's lowest state was then solved again, in every functional, with a free spin and a search for lower electronic states. A charge counts only if it stays at the defect. Its periodic images are removed by this study's own solution of Komsa and Pasquarello's model, with a Gaussian charge and a fitted dipole between layers of calculated permittivity, lined up at the far atoms. As a check, HSE06 relaxed each state again in a cell of twice the area, without that search. A layer's band edges are calculated apart, in the same functional on a k-mesh, and lined up by the potential at its inner atoms. They are the bulk material's, and lack a thin layer's confinement, though a monolayer's are those of the lone sheet. A crystal's have r²SCAN's shift from spin–orbit coupling, which nothing else has, and a glass's lie in the tails of its bands. No energy has vibrations or temperature.", "known_errors": "Against 10 measured levels of dangling bonds at Si and SiC under SiO₂, HSE06 was 0.58 eV off on average (28% of the gap). That failed our check, as it did no better between like cases than predicting no change. On Si its +1/0 levels were on average 0.31 eV too low (28%), and its 0/−1 levels 0.13 eV too high (12%). On SiC those of a C adatom over a second-layer C, which may not be the measured centre, were 2.01 eV too high (62%). Against 46 measured levels of main-group defects in bulk crystals, placed in the middle of such stacks' channels, HSE06 gave a value for 43, and was 0.13 eV off on average (7% of the gap). That missed our marks, but beat predicting no change between like cases. Against 24 measured levels of transition metals placed likewise, HSE06 was 0.18 eV off on average (13% of the gap). That passed our check. Against 9 measured levels in insulators, which are less surely assigned, HSE06 gave a value for 7, and was 0.54 eV off on average (8% of the insulator's calculated gap), mostly too low. That missed our marks, but beat predicting no change between like cases. Against 36 measured valence offsets at insulators, HSE06 was 0.73 eV off on average (36% of their size), mostly too low. That missed our marks, but beat predicting no change between like cases. HSE06's isotropic hyperfine couplings were a median of 22% from 9 measured ones. That missed our marks, but beat predicting no change between like cases. A 4×4 k-mesh moved r²SCAN's formation energies of seven defects by up to 0.03 eV (about 1%) in a stack on Si that is 12 Å wide, and a Si vacancy's by 0.18 eV (about 5%) in one of 11 Å. The search for forms had one round unless the method says two, and it can miss a lower one, above all in a glass. After one round, a harder search put some charge over 0.1 eV lower in r²SCAN in 18 of 70 random defects, by 0.55 eV on average (19% of those formation energies) and up to 1.3. After two, a third round did so in 8 of 50 others, by 0.47 eV on average (23% of those formation energies) and up to 1.0. A state with fewer than two unpaired electrons had our DFT code's light search for lower electronic states, and its standard one lowered none of 180 such states. In 139 defects, VASP's r²SCAN levels on the same structures differed by 0.02 eV on average (0.8% of the first layer's HSE06 gap).", "notes": ["In HSE06 these atoms have left their sites in the clean stack, by up to 2.0 Å: in charge +2, Zn61. The energies and levels of such a charge include that rearrangement.", "In HSE06's charge +2 the added atom has displaced one of the stack's own, which leaves Zn61 as the interstitial. ", "None of the other charges that were tried gave HSE06 a deep level in that range. This cell can't show a shallow level.", "In HSE06 the valence band of amorphous Al₂O₃ reaches into the gap of amorphous InGaZn₄O₇, to 0.15 eV, so a level or a Fermi level under that lies in that band."], "conventions": "Edges, levels and orbitals count from each functional's own valence edge of amorphous InGaZn₄O₇, where that layer comes nearest to the defect. A formation energy has the Fermi level there, and exchanges atoms with hcp Zn. A solid element has its r²SCAN structure, a dense k-mesh, and no spin unless it's Cr, Mn, Fe, Co or Ni. A hybrid's energy for a metal is a doubtful zero, as the program often warned there of an unstable state, and its search lowered Co and Ni by 0.1 to 0.3 eV an atom. Atoms keep their numbers in the clean stack. The near atoms' places count from the defect's centre, with z across the layers. Each is at its periodic image nearest that, so a bond may cross the cell's edge. An IAO charge is an atom's charge in our DFT code's intrinsic atomic orbitals.", "band_edges_eV": {"HSE06": {"amorphous InGaZn₄O₇": {"valence": 0.0, "conduction": 2.47}, "amorphous Al₂O₃": {"valence": 0.15, "conduction": 5.59}}, "HISS": {"amorphous InGaZn₄O₇": {"valence": 0.0, "conduction": 3.4}, "amorphous Al₂O₃": {"valence": 0.06, "conduction": 6.57}}, "TASK": {"amorphous InGaZn₄O₇": {"valence": 0.0, "conduction": 2.25}, "amorphous Al₂O₃": {"valence": 0.02, "conduction": 6.13}}, "r²SCAN": {"amorphous InGaZn₄O₇": {"valence": 0.0, "conduction": 1.32}, "amorphous Al₂O₃": {"valence": 0.1, "conduction": 4.47}}}, "lowest held charges as the Fermi level rises through the gap of amorphous InGaZn₄O₇": {"HSE06": ["+2"], "HISS": ["+2"], "TASK": ["+2"], "r²SCAN": ["+2"]}, "charge_states": [{"charge": "+2", "formation_energy_eV": {"HSE06": -4.53, "HISS": -5.65, "r²SCAN": -2.95}, "in_HSE06": {"net_spin_moment_mu_B": 0, "atoms": [{"atom": "Zn274", "bonds_angstrom": {"O245": 1.919, "O123": 2.058, "O239": 2.063, "O228": 2.076}, "bond_angles_degrees": [95.5, 98.9, 100.7, 114.6, 118.6, 128.8], "iao_charge": 1.51}, {"atom": "Zn61", "bonds_angstrom": {"O122": 1.94, "O81": 1.996, "O239": 1.998, "O219": 2.08}, "bond_angles_degrees": [90.9, 92.3, 97.5, 119.5, 123.3, 124.8], "iao_charge": 1.47, "iao_charge_in_the_clean_stack": 1.51}, {"atom": "O123", "bonds_angstrom": {"Zn52": 1.959, "Zn53": 1.982, "Zn28": 2.04, "Zn274": 2.058}, "bond_angles_degrees": [88.3, 93.0, 107.9, 119.5, 122.1, 128.7], "iao_charge": -1.39, "iao_charge_in_the_clean_stack": -1.4}, {"atom": "O245", "bonds_angstrom": {"Al163": 1.759, "Al146": 1.786, "Zn274": 1.919}, "bond_angles_degrees": [104.1, 104.3, 130.2], "iao_charge": -1.02, "iao_charge_in_the_clean_stack": -1.02}, {"atom": "Zn62", "bonds_angstrom": {"O114": 1.896, "O142": 1.903, "O258": 2.014, "O81": 2.091}, "bond_angles_degrees": [85.7, 89.5, 100.9, 103.9, 130.3, 134.4], "iao_charge": 1.5, "iao_charge_in_the_clean_stack": 1.52}, {"atom": "O239", "bonds_angstrom": {"Al166": 1.855, "Al180": 1.976, "Zn61": 1.998, "Zn274": 2.063}, "bond_angles_degrees": [102.5, 105.6, 106.0, 112.0, 112.1, 118.6], "iao_charge": -1.05, "iao_charge_in_the_clean_stack": -1.07}, {"atom": "Zn64", "bonds_angstrom": {"O88": 1.925, "O112": 1.947, "O103": 2.028, "O90": 2.068}, "bond_angles_degrees": [90.0, 90.9, 95.9, 97.3, 142.5, 157.8], "iao_charge": 1.49, "iao_charge_in_the_clean_stack": 1.49}, {"atom": "O219", "bonds_angstrom": {"Zn45": 1.976, "Zn61": 2.08, "In14": 2.1, "Zn28": 2.193}, "bond_angles_degrees": [76.7, 99.0, 101.0, 109.5, 115.7, 149.4], "iao_charge": -1.23, "iao_charge_in_the_clean_stack": -1.23}], "new_bonds_angstrom": {"Zn61–O81": 2.0, "Zn61–O219": 2.08, "Zn62–O258": 2.01, "O123–Zn274": 2.06, "O228–Zn274": 2.08, "O239–Zn274": 2.06, "O245–Zn274": 1.92}, "broken_bonds_angstrom": {"Zn61–O123": 3.02, "Zn61–O245": 4.14, "Zn62–O239": 3.13, "Zn64–O219": 2.98}, "largest_move_of_a_host_atom_angstrom": {"within 5 Å": 2.03, "beyond": 0.93}, "included_correction_for_periodic_images_eV": 0.19, "near_atoms_angstrom": {"Zn274": [0.0, 0.0, 0.0], "O245": [-1.8, 0.66, -0.14], "O123": [0.22, -0.73, -1.91], "O239": [1.55, 1.36, 0.07], "O228": [-0.31, -1.05, 1.76], "Zn52": [1.9, -1.56, -1.34], "Al163": [-1.81, 2.1, 0.87], "Al146": [-2.81, -0.81, -0.05], "O70": [2.13, -0.45, 2.13], "O255": [-1.94, -2.4, 0.13], "Al166": [2.95, 0.5, 0.93], "Al168": [1.26, -2.07, 2.0], "O215": [1.54, -2.73, 0.26], "Zn61": [1.77, 1.87, -1.85], "O116": [-0.44, 3.16, 0.3], "O257": [-1.46, 1.54, 2.5], "Al180": [1.11, 2.92, 1.2], "Zn53": [-1.25, -1.78, -2.73], "O122": [0.2, 2.07, -2.97], "Zn28": [0.58, 0.3, -3.64], "O219": [2.71, 0.65, -3.25], "O114": [2.59, 3.72, 0.58], "Zn45": [4.37, 0.17, -2.27], "O81": [2.49, 3.61, -2.49], "Zn62": [3.77, 3.36, -0.86], "O142": [4.85, 1.87, -1.35], "O103": [0.93, -0.15, -5.47], "Zn64": [2.57, -1.34, -5.46], "In14": [3.57, 1.64, -4.89], "O88": [4.04, -2.35, -4.72], "O112": [1.49, -2.89, -5.92], "O258": [5.03, 4.58, -1.84], "O90": [3.9, 0.03, -6.25]}}, "change of HSE06's formation energy in a cell of twice the area, eV": 0.14, "higher_forms_without_the_electronic_search": {"HSE06": [{"eV_higher": 0.07, "net_spin_moment_mu_B": 0, "new_bonds_angstrom": {"Zn61–Zn62": 2.6, "Zn61–O81": 1.92, "Zn61–O219": 1.98, "Zn62–O258": 1.98, "O122–Zn274": 2.11, "O123–Zn274": 1.96, "O239–Zn274": 2.09, "O245–Zn274": 1.88}, "broken_bonds_angstrom": {"Zn61–O123": 3.24, "Zn61–O245": 4.47, "Zn62–O239": 3.06, "Zn64–O219": 2.96}}], "r²SCAN": [{"eV_higher": 0.09, "net_spin_moment_mu_B": 0, "new_bonds_angstrom": {"Zn61–Zn62": 2.58, "Zn61–O81": 1.93, "Zn61–O219": 1.98, "Zn62–O258": 1.98, "O122–Zn274": 2.1, "O123–Zn274": 1.96, "O239–Zn274": 2.09, "O245–Zn274": 1.88}, "broken_bonds_angstrom": {"Zn61–O123": 3.25, "Zn61–O245": 4.47, "Zn62–O239": 3.05, "Zn64–O219": 2.95}}, {"eV_higher": 0.36, "net_spin_moment_mu_B": 0, "new_bonds_angstrom": {"Zn34–O143": 2.12, "Zn38–O77": 2.06, "O78–Zn274": 1.93, "O104–Zn274": 1.97, "Al146–O228": 1.78, "Al176–O236": 2.28, "O255–Zn274": 2.05, "O269–Zn274": 1.9}, "broken_bonds_angstrom": {"Ga3–O77": 2.53, "Ga9–O104": 2.81, "Zn24–O255": 2.53, "Zn34–O222": 2.64, "Zn38–O269": 3.23, "O78–Al146": 3.76, "O101–Al144": 2.3, "Al146–O269": 2.8, "Al149–O257": 2.77}}, {"eV_higher": 0.55, "net_spin_moment_mu_B": 0, "new_bonds_angstrom": {"Zn62–O258": 2.16, "O101–Al186": 2.03, "O104–Al146": 2.07, "O123–Zn274": 2.0, "O228–Zn274": 1.96, "O245–Zn274": 1.91, "O255–Zn274": 2.14}, "broken_bonds_angstrom": {"Ga9–O104": 3.02, "Zn61–O123": 2.44, "Zn61–O245": 3.19, "Zn62–O239": 2.88, "O101–Al149": 2.77}}]}}], "charges_tried_and_not_held": {"HSE06": {"+1": "an electron lay in the stack's own empty states, wholly or in part"}, "r²SCAN": {"+1": "an electron lay in the stack's own empty states, wholly or in part", "0": "an electron lay in the stack's own empty states, wholly or in part"}}, "agreement_of_the_functionals": {"formation_energies_of_one_sign": "1 of 1"}, "run_times": ["r²SCAN relaxation in our DFT code, 11 runs (273 to 274 atoms): 41 to 675 s each on 16 vCPUs (AMD EPYC, Intel Xeon, Intel Xeon Platinum 8375C).", "search of the defect's forms with the learned potential PET-MAD, 2 runs (274 atoms): 329 to 402 s each on 16 vCPUs (AMD EPYC).", "r²SCAN single point with a search for lower states in our DFT code, 2 runs (273 to 274 atoms): 156 to 300 s each on 16 vCPUs (AMD EPYC, Intel Xeon).", "r²SCAN rough single points on the proposed forms in our DFT code, 5 runs (274 atoms): 120 to 278 s each on 16 vCPUs (AMD EPYC 9755, Intel Xeon, Intel Xeon 6975P-C).", "relaxations with a learned potential, and not DFT, 2 runs (274 atoms): 5 to 10 s each on one shared H100.", "HSE06 relaxation in our DFT code, 3 runs (273 to 274 atoms): 400 to 750 s each on 16 vCPUs (AMD EPYC, Intel Xeon 6975P-C).", "HSE06 single point with a search for lower states in our DFT code (273 atoms): 607 s on 32 vCPUs (AMD EPYC).", "HSE06 relaxation in our DFT code, 2 runs (274 to 547 atoms): 31 to 59 s each on one H100.", "HSE06 single point with a search for lower states in our DFT code (274 atoms): 40 s on one H100.", "HISS single point with a search for lower states in our DFT code (274 atoms): 54 s on one H100.", "HISS single point with a search for lower states in our DFT code (273 atoms): 625 s on 32 vCPUs (AMD EPYC).", "TASK single point with a search for lower states in our DFT code (274 atoms): 15 s on one H100.", "TASK single point with a search for lower states in our DFT code (273 atoms): 135 s on 16 vCPUs (AMD EPYC).", "r²SCAN relaxation in our DFT code (273 atoms): 14 s on one H100.", "HSE06 relaxation in our DFT code (546 atoms): 30 s on one H200."]}